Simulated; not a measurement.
{"formula": "Ca6GaSi2", "space_group": "Immm", "property": "Bader charges", "method": {"name": "r²SCAN, with Bader's analysis of the density", "program": "our DFT code", "known_error": "In our tests on over 100 crystals, our DFT code's and VASP's mean charges of an element differed by 0.01 e in the median, and by about 0.3 e at most, in perchlorates, where our DFT code's match a calculation with all the electrons."}, "notes": ["Sites are numbered by element in the order of the structure's list, and are given only where an element's atoms differ by 0.05 e or more.", "A Bader charge is not an oxidation state: in a salt it's usually smaller, and in an alloy it also counts how the atoms share the space.", "Our own script averages the atoms' charges, and gives any maximum of the density on a bond between two like atoms of a non-metal or metalloid to those atoms.", "Electrons between the atoms, as in an electride, count as an atom's unless the density has a maximum there."], "caution": "The crystal's structure or ground state is in some doubt; see the notes after the results.", "values": {"mean_charges_e": {"Ca": 1.23, "Ga": -2.49, "Si": -2.14}, "charges_of_unlike_sites_e": {"Ca1": 1.18, "Ca2": 1.23, "Ca3": 1.28, "Ga1": -2.09, "Ga2": -2.88, "Si1": -2.21, "Si2": -2.08}, "mean_basin_volumes_Å3": {"Ca": 18.0, "Ga": 57.4, "Si": 42.0}, "electrons_outside_the_atoms_per_formula_unit": 0.59}, "structure": {"cell": {"a": 9.824, "b": 9.895, "c": 10.721}, "sites": [["Ca", "8l", 0, 0.1923, 0.2488], ["Ca", "8m", 0.3123, 0, 0.3336], ["Ca", "8n", 0.2746, 0.1788, 0], ["Ga", "2a", 0, 0, 0], ["Ga", "2c", 0.5, 0.5, 0], ["Si", "4g", 0, 0.3329, 0], ["Si", "4j", 0.5, 0, 0.1122]], "relaxed_in": "r²SCAN", "starting_structure": "a calculated one from the Alexandria database"}, "ground_state": {"method": "r²SCAN", "program": "our DFT code", "energy_above_hull_meV_per_atom": 77, "magnetic_order": "ferromagnetic", "kind_of_order_is_decided_in_this_method": false}, "notes_on_the_results": {"notes": ["The density has maxima away from the nuclei, whose 0.59 electrons per formula unit belong to no atom.", "The basins leave out 4% of the cell, where the density is under 0.001 electrons per bohr³ or belongs to no atom.", "The remaining notes are on the crystal's structure and ground state.", "The magnetic order is undecided, since a rougher run with opposed spins, which are slight within the atomic spheres, ended near or below parallel spins and wasn't followed up. DFT often gives a metal weak moments that the real one lacks, so this one's may not be real."]}, "run_times": {"this_property": ["Our DFT code, r²SCAN single point with Bader charges (18 atoms, 192 k-points, spin-polarised): 64 s on 16 vCPUs (AMD EPYC)."]}}